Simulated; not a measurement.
{"formula": "HfZrIr4Zn2", "space_group": "P4/mmm", "property": "relaxed structure and formation energy", "method": {"name": "r²SCAN", "program": "our DFT code", "known_error": "On alloys and other crystals with few anions or none in our tests, it missed measured formation enthalpies by 0.05 eV per atom and volumes by 1.5% on average. Its competing phases and elements may have used any of our builds. Put on one zero, their energies agreed within 0.13 meV per atom in nine of ten, but about one magnetic run in fifty ended in another state."}, "notes": ["A learned potential took the relaxation's first steps, and DFT finished it. No distortion of lower symmetry was looked for, except any that an order of spins or orbitals brings, so the crystal may be unstable against one.", "The values with spin–orbit coupling rest on a further run, with no atom moved. All the others leave it out. In our tests on six compounds, our DFT code and VASP differed by 0.01 eV per atom on average in the coupling's effect on the formation energy.", "The hull is built from a list of measured and predicted phases of these elements, in the same method. Most of those were relaxed by a learned potential and then loosely by DFT, which in a few left the potential's cell as it was.", "In our tests the cohesive energies of 22 transition metals missed by 0.4 eV per atom on average, and a compound carries its elements' errors in proportion.", "The states at the Fermi level are averaged over about 0.1 eV.", "A label such as Zn1 counts that element's sites, in the structure's order.", "The formation energy is relative to hcp Hf, ω-Zr (lower in r²SCAN than its usual form), fcc Ir and hcp Zn.", "Our list of phases has no other structure of this formula, so none was compared."], "structure": {"cell": {"a": 4.445, "c": 6.285}, "sites": [["Hf", "1a", 0, 0, 0], ["Zr", "1d", 0.5, 0.5, 0.5], ["Ir", "4i", 0, 0.5, 0.2481], ["Zn", "1b", 0, 0, 0.5], ["Zn", "1c", 0.5, 0.5, 0]], "relaxed_in": "r²SCAN", "before_relaxation": {"source": "a calculated one from the Open Quantum Materials Database", "space_group": "P4/mmm", "cell": {"a": 4.475, "c": 6.332}, "sites": [["Hf", "1a", 0, 0, 0], ["Zr", "1d", 0.5, 0.5, 0.5], ["Ir", "4i", 0, 0.5, 0.2474], ["Zn", "1b", 0, 0, 0.5], ["Zn", "1c", 0.5, 0.5, 0]]}}, "values": {"formation_energy_eV_per_atom": -0.768, "energy_above_hull_meV_per_atom": 0, "cohesive_energy_eV_per_atom": 6.2, "band_gap_eV": 0.0, "states_at_fermi_level_per_eV_per_atom": 0.07, "unenhanced_sommerfeld_coefficient_mJ_per_K2_per_mol_of_atoms": 0.17, "density_g_per_cm3": 15.63, "volume_Å3_per_atom": 15.52, "magnetic_order": "none", "formation_energy_with_spin_orbit_eV_per_atom": -0.753, "band_gap_with_spin_orbit_eV": 0.0, "states_at_fermi_level_with_spin_orbit_per_eV_per_atom": 0.08, "dimensions_of_bonding": 3, "is_polar": false, "nearest_neighbours_Å": {"Hf–Ir": 2.72, "Ir–Zn": 2.72, "Zr–Ir": 2.73}, "neighbours": {"Hf": "8 Ir at 2.72 Å and 6 Zn at 3.14 Å", "Zr": "8 Ir at 2.73 Å and 6 Zn at 3.14 Å", "Ir": "2 Hf at 2.72 Å, 4 Zn (2 at 2.72 and 2 at 2.73 Å), 2 Zr at 2.73 Å and 6 Ir (1 at 3.12, 4 at 3.14 and 1 at 3.17 Å)", "Zn1": "8 Ir at 2.73 Å, 2 Hf at 3.14 Å and 4 Zr at 3.14 Å", "Zn2": "8 Ir at 2.72 Å, 2 Zr at 3.14 Å and 4 Hf at 3.14 Å"}, "lowest_mixture_of_other_formulas": [{"formula": "HfIr2Zn", "space_group": "Fm-3m", "share_of_atoms": 0.5, "formation_energy_eV_per_atom": -0.802, "structure_is_from": "the Materials Project"}, {"formula": "ZrIr2Zn", "space_group": "Fm-3m", "share_of_atoms": 0.5, "formation_energy_eV_per_atom": -0.735, "structure_is_from": "the Materials Project"}], "energy_above_that_mixture_meV_per_atom": 0}, "notes_on_the_results": {"notes": ["No lower state came from starting with parallel spins.", "It has no gap, as the valence and conduction bands overlap, by at least 0.59 eV.", "With spin–orbit coupling it has no gap, as the valence and conduction bands overlap by at least 0.49 eV. Without it there is none, as they overlap by at least 0.59 eV. The two overlaps come from different k-points, so a change in them needn't all be the coupling's."]}, "run_times": {"relaxation_and_ground_state": ["The learned potential PET-MAD, first guess at the structure, which DFT may not use (8 atoms): 14 s on 4 vCPUs (AMD EPYC).", "Our DFT code, r²SCAN single point, 5 runs (8 atoms): from 8 s (256 k-points, light settings) to 15 s (720 k-points) on 4 vCPUs (AMD EPYC), summing to 62 s.", "Our DFT code, r²SCAN relaxation (8 atoms, 294 k-points, 4 steps): 15 s on 4 vCPUs (AMD EPYC).", "Our DFT code, r²SCAN single point with band energies, 3 runs (8 atoms, 392 k-points): from 12 s (bands at 40 k-points) to 18 s (bands at 186 k-points) on 4 vCPUs (AMD EPYC), summing to 42 s.", "Our DFT code, r²SCAN single point with band energies (8 atoms, 392 k-points, bands at 533 k-points): 11 s on 16 vCPUs (AMD EPYC).", "Our DFT code, r²SCAN single point with density of states (8 atoms, 245 k-points, 1,960-point k-mesh for the density of states): 15 s on 4 vCPUs (AMD EPYC).", "Our DFT code, r²SCAN+SOC single point with density of states (8 atoms, 245 k-points, 1,960-point k-mesh for the density of states): 29 s on 16 vCPUs (AMD EPYC).", "Our DFT code, r²SCAN+SOC single point with band energies (8 atoms, 245 k-points, bands at 14 k-points): 10 s on 16 vCPUs (AMD EPYC).", "Together these used 23 vCPU-minutes."]}}